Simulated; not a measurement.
{"material": "amorphous Al₀.₆Y₀.₄O₁.₅ on 4H-SiC", "family": "amorphous insulators on GaN and silicon carbide", "design": {"channel": "4H-SiC", "host": "Al", "guest": "Y", "share": 0.4, "nitrogen": 0}, "what": "one cell of amorphous Al₀.₆Y₀.₄O₁.₅", "formula": "Al26Y18O66", "method": "Quenched from the melt with the learned potential PET-MAD, which also gave the vibrations, and relaxed with its cell in r²SCAN (our DFT code). The gap with vibrations is from one snapshot, so its difference from the gap at rest is noisy. A gap is at Γ. It passes over one filled level for every 20 anions, and up to as many empty ones that are spread over fewer than ten atoms. The optical permittivity is from r²SCAN in VASP.", "check_against_measurements": {"summary": "Barriers for holes were compared with 18 photoemission values from three groups, mostly of simple oxides on GaN. A change of insulator within one group's values was 0.63 eV off, against 1.03 eV for predicting no change, but among the metal oxides alone it was hardly better than predicting no change. Barriers for electrons failed the same check (1.6 eV off, no better than no change), and oxynitrides, the interface's own dipole and the other properties are unchecked.", "properties": {"barrier for holes": {"bar": "missed, with an error in a change of 0.63 eV, where 0.5 was allowed and predicting no change gives 1.03", "least_change_taken_as_resolved": "0.65 eV"}}, "failed": {"barrier for electrons": "an error in a change of 1.63 eV, against a bar of 0.50 and 1.60 for predicting no change"}}, "known_limit": "Against 12 measured cases on GaN and SiC, ten of this method's conduction edges were within about 0.8 eV, as often high as low. MgO's was about 3 eV too low, and that of an oxide of Al and Ti 1.5 eV too high. So a change in the barrier for electrons between insulators was no better than predicting none.", "caveats": ["By our own rule, a cell is partly crystallised if its cations' strongest Bragg peak is over half a perfect crystal's. Glassy ones have 0.15 to 0.4 of it, and some lie between.", "The hybrid's gaps of these glasses can miss those of real films by about 2 eV either way. Silica's is 9.9 eV against a measured 8.9 (Afanas'ev and Stesmans, 2000), and MgO's barriers on GaN are 2.3 eV for holes and 0.1 for electrons, against a measured 1.2 and 2.8 (Supardan and colleagues, 2019)."], "quench_ps": 13.8, "partly_crystallised": false, "density_g_cm3": 3.962, "optical_permittivity_zz": 3.186, "gap_ev": {"r2scan": 4.565, "hse06": 5.592, "dielectric_dependent_pbe0": 6.947, "dielectric_dependent_pbe0_with_vibrations": 6.558}, "cations": {"Al": {"anions_around": 4.346, "median_bond_angstrom": 1.78}, "Y": {"anions_around": 6.611, "median_bond_angstrom": 2.327}}, "largest_force_left_ev_angstrom": 0.051, "structure_from_learned_potential": {"lattice_angstrom": [[11.234, 0.0, 0.0], [0.0, 11.234, 0.0], [0.0, 0.0, 11.234]], "sites_fractional": [["Al", 0.1924, 0.4572, 0.2158], ["O", 0.6954, 0.8582, 0.7883], ["O", 0.4293, 0.0744, 0.9508], ["Y", 0.1031, 0.2986, 0.4541], ["O", 0.1639, 0.5429, 0.7417], ["Y", 0.5878, 0.6887, 0.7397], ["O", 0.0577, 0.3498, 0.6511], ["O", 0.79, 0.636, 0.3951], ["Y", 0.9782, 0.5668, 0.6642], ["O", 0.5749, 0.8186, 0.0924], ["O", 0.7965, 0.6648, 0.6835], ["O", 0.408, 0.6032, 0.6805], ["O", 0.9135, 0.017, 0.6617], ["Y", 0.6583, 0.2498, 0.502], ["O", 0.8197, 0.8377, 0.4847], ["Al", 0.8434, 0.7844, 0.3348], ["Y", 0.9326, 0.3147, 0.8095], ["Y", 0.3452, 0.1308, 0.3542], ["Y", 0.7659, 0.0426, 0.7867], ["O", 0.5863, 0.4846, 0.7733], ["Al", 0.4137, 0.4455, 0.0491], ["O", 0.4804, 0.1169, 0.517], ["O", 0.0695, 0.3612, 0.2076], ["Y", 0.8935, 0.435, 0.2916], ["O", 0.1391, 0.1425, 0.3225], ["Al", 0.3672, 0.8701, 0.2205], ["O", 0.9943, 0.7784, 0.2946], ["Al", 0.18, 0.3816, 0.7451], ["O", 0.1925, 0.9402, 0.8839], ["Y", 0.7824, 0.5288, 0.0193], ["O", 0.4419, 0.7386, 0.2608], ["O", 0.9365, 0.5107, 0.8639], ["Y", 0.0908, 0.9571, 0.3486], ["Al", 0.3903, 0.7278, 0.9825], ["Al", 0.3926, 0.2249, 0.6088], ["O", 0.5661, 0.9063, 0.3981], ["Al", 0.8418, 0.9878, 0.5288], ["Al", 0.86, 0.1506, 0.3092], ["O", 0.7076, 0.9899, 0.9991], ["O", 0.7403, 0.7061, 0.9342], ["O", 0.7528, 0.3576, 0.1522], ["O", 0.6174, 0.2018, 0.832], ["Al", 0.7592, 0.7055, 0.5384], ["O", 0.502, 0.5469, 0.392], ["O", 0.7006, 0.4042, 0.3693], ["Al", 0.1271, 0.6069, 0.4152], ["Al", 0.4546, 0.4517, 0.6922], ["O", 0.7739, 0.3106, 0.6702], ["O", 0.4758, 0.8824, 0.6281], ["O", 0.8866, 0.1521, 0.9012], ["Al", 0.5558, 0.9818, 0.5351], ["Al", 0.6181, 0.3015, 0.2391], ["O", 0.3081, 0.1962, 0.1569], ["Al", 0.0329, 0.682, 0.1781], ["O", 0.1213, 0.3501, 0.8864], ["O", 0.05, 0.6884, 0.531], ["Al", 0.5457, 0.6809, 0.1577], ["O", 0.2824, 0.9206, 0.3409], ["O", 0.2758, 0.4177, 0.3413], ["O", 0.7577, 0.3696, 0.9092], ["O", 0.3867, 0.1394, 0.7404], ["Y", 0.7417, 0.209, 0.023], ["Al", 0.431, 0.4214, 0.3287], ["O", 0.0958, 0.9802, 0.1192], ["O", 0.6097, 0.684, 0.5479], ["O", 0.3252, 0.3633, 0.7004], ["Y", 0.8983, 0.9505, 0.0649], ["O", 0.5755, 0.1842, 0.1298], ["Al", 0.1733, 0.7852, 0.5504], ["Al", 0.8405, 0.7651, 0.8169], ["O", 0.2761, 0.665, 0.8996], ["O", 0.9149, 0.2703, 0.3889], ["O", 0.6692, 0.6003, 0.2002], ["O", 0.7027, 0.1594, 0.3187], ["O", 0.4863, 0.8042, 0.8806], ["Al", 0.6678, 0.3476, 0.7798], ["O", 0.8949, 0.1289, 0.1568], ["Al", 0.168, 0.8759, 0.0241], ["Al", 0.6537, 0.551, 0.3496], ["O", 0.4407, 0.0069, 0.199], ["Al", 0.4614, 0.2028, 0.8653], ["O", 0.9068, 0.0289, 0.3943], ["Al", 0.4322, 0.1265, 0.0958], ["O", 0.2595, 0.4745, 0.0773], ["O", 0.1442, 0.6038, 0.2563], ["O", 0.1124, 0.925, 0.5397], ["O", 0.2399, 0.7947, 0.6913], ["Y", 0.1103, 0.5497, 0.9458], ["O", 0.4993, 0.2815, 0.3565], ["O", 0.4688, 0.6034, 0.0394], ["Y", 0.1173, 0.1868, 0.1344], ["O", 0.5192, 0.3308, 0.6127], ["O", 0.6995, 0.0457, 0.5733], ["O", 0.4942, 0.4141, 0.1816], ["O", 0.9033, 0.9033, 0.8787], ["Y", 0.0561, 0.9108, 0.7456], ["O", 0.034, 0.4829, 0.4353], ["O", 0.4372, 0.338, 0.9391], ["Al", 0.6416, 0.8463, 0.9517], ["O", 0.7915, 0.8681, 0.2163], ["O", 0.3096, 0.828, 0.0783], ["Al", 0.2752, 0.653, 0.7457], ["O", 0.2713, 0.2201, 0.5116], ["O", 0.0738, 0.749, 0.0447], ["O", 0.9928, 0.7311, 0.7713], ["Y", 0.6318, 0.9813, 0.227], ["O", 0.2579, 0.6859, 0.4627], ["Y", 0.3718, 0.9503, 0.7903], ["Y", 0.4485, 0.7391, 0.457], ["O", 0.9355, 0.5682, 0.1335]]}, "structure_after_r2scan": {"lattice_angstrom": [[11.279, -0.15, 0.016], [-0.15, 11.11, -0.253], [0.016, -0.253, 11.238]], "sites_fractional": [["Al", 0.1881, 0.4581, 0.2141], ["O", 0.7021, 0.8544, 0.7892], ["O", 0.4317, 0.0714, 0.9523], ["Y", 0.1029, 0.3023, 0.4509], ["O", 0.1694, 0.5452, 0.7339], ["Y", 0.5943, 0.6937, 0.7227], ["O", 0.0559, 0.3468, 0.6456], ["O", 0.8201, 0.612, 0.4048], ["Y", 0.9886, 0.5705, 0.6559], ["O", 0.5631, 0.8126, 0.0872], ["O", 0.8042, 0.6686, 0.6804], ["O", 0.4158, 0.6017, 0.6702], ["O", 0.9038, 0.995, 0.6554], ["Y", 0.6568, 0.2482, 0.5007], ["O", 0.8033, 0.8343, 0.4619], ["Al", 0.8125, 0.7602, 0.3091], ["Y", 0.9296, 0.3196, 0.8025], ["Y", 0.3358, 0.1265, 0.356], ["Y", 0.7658, 0.0419, 0.7842], ["O", 0.5927, 0.4926, 0.7739], ["Al", 0.417, 0.446, 0.0532], ["O", 0.4718, 0.1105, 0.5179], ["O", 0.0635, 0.362, 0.2022], ["Y", 0.8861, 0.4412, 0.2941], ["O", 0.1318, 0.1395, 0.3237], ["Al", 0.3593, 0.8677, 0.2221], ["O", 0.9718, 0.784, 0.2805], ["Al", 0.1802, 0.381, 0.7359], ["O", 0.1955, 0.9382, 0.8884], ["Y", 0.7943, 0.5339, 0.0], ["O", 0.4262, 0.7345, 0.2607], ["O", 0.9416, 0.5172, 0.8645], ["Y", 0.0782, 0.9526, 0.3571], ["Al", 0.4102, 0.7291, 0.9883], ["Al", 0.3893, 0.2197, 0.6142], ["O", 0.5571, 0.9036, 0.3924], ["Al", 0.8299, 0.9822, 0.5209], ["Al", 0.859, 0.1535, 0.3107], ["O", 0.7063, 0.9914, 0.0012], ["O", 0.755, 0.7172, 0.9417], ["O", 0.7477, 0.3659, 0.153], ["O", 0.617, 0.1957, 0.83], ["Al", 0.7834, 0.7011, 0.5328], ["O", 0.4895, 0.5404, 0.3993], ["O", 0.6889, 0.4064, 0.3725], ["Al", 0.127, 0.6141, 0.4176], ["Al", 0.4587, 0.4517, 0.6977], ["O", 0.7717, 0.3093, 0.6651], ["O", 0.4896, 0.8692, 0.6259], ["O", 0.8843, 0.1604, 0.8941], ["Al", 0.5517, 0.9795, 0.5319], ["Al", 0.6143, 0.309, 0.2409], ["O", 0.3043, 0.192, 0.1575], ["Al", 0.0289, 0.6813, 0.1772], ["O", 0.1217, 0.3545, 0.8763], ["O", 0.0516, 0.7077, 0.5277], ["Al", 0.5453, 0.6848, 0.1734], ["O", 0.2675, 0.9213, 0.3352], ["O", 0.2677, 0.4128, 0.3368], ["O", 0.7554, 0.3688, 0.9028], ["O", 0.3828, 0.1335, 0.743], ["Y", 0.7413, 0.2113, 0.0221], ["Al", 0.4225, 0.4141, 0.329], ["O", 0.0906, 0.9724, 0.1191], ["O", 0.6312, 0.6619, 0.5245], ["O", 0.3276, 0.3638, 0.7031], ["Y", 0.894, 0.945, 0.0711], ["O", 0.574, 0.1854, 0.1303], ["Al", 0.1836, 0.7974, 0.553], ["Al", 0.8482, 0.7704, 0.8166], ["O", 0.2982, 0.6577, 0.8964], ["O", 0.9117, 0.2801, 0.3896], ["O", 0.6691, 0.6545, 0.2603], ["O", 0.7023, 0.1598, 0.3185], ["O", 0.4963, 0.8014, 0.8753], ["Al", 0.662, 0.3444, 0.7735], ["O", 0.8947, 0.1302, 0.1576], ["Al", 0.1696, 0.87, 0.024], ["Al", 0.648, 0.5584, 0.3893], ["O", 0.4363, 0.0061, 0.2018], ["Al", 0.4628, 0.1988, 0.8675], ["O", 0.9038, 0.0379, 0.3992], ["Al", 0.4299, 0.1237, 0.0998], ["O", 0.2632, 0.4763, 0.0799], ["O", 0.1352, 0.6054, 0.2592], ["O", 0.1299, 0.9402, 0.549], ["O", 0.249, 0.7956, 0.6943], ["Y", 0.1275, 0.5491, 0.941], ["O", 0.4919, 0.2769, 0.3559], ["O", 0.4811, 0.5993, 0.0471], ["Y", 0.1132, 0.1792, 0.1382], ["O", 0.5254, 0.3216, 0.6303], ["O", 0.6942, 0.0471, 0.5703], ["O", 0.4939, 0.4157, 0.1859], ["O", 0.9092, 0.9116, 0.8807], ["Y", 0.0582, 0.9198, 0.747], ["O", 0.0419, 0.4883, 0.4505], ["O", 0.4418, 0.339, 0.9385], ["Al", 0.6446, 0.8447, 0.952], ["O", 0.7777, 0.8707, 0.2084], ["O", 0.3117, 0.827, 0.0746], ["Al", 0.2866, 0.6533, 0.7418], ["O", 0.2694, 0.2242, 0.5153], ["O", 0.0828, 0.7339, 0.0427], ["O", 0.9994, 0.7367, 0.7703], ["Y", 0.627, 0.9863, 0.2256], ["O", 0.261, 0.6905, 0.4646], ["Y", 0.3731, 0.9439, 0.795], ["Y", 0.452, 0.7316, 0.4552], ["O", 0.9208, 0.5715, 0.1409]]}, "run_times": ["r²SCAN and HSE06 on the channel's crystal in our DFT code (8 atoms): 8 s on 16 vCPUs (Intel Xeon).", "melt, quench and vibrations of the glass with PET-MAD, 6 runs (110 atoms): 780 to 2,327 s each on 4 vCPUs (AMD EPYC, Intel Xeon).", "r²SCAN relaxation of the glass in our DFT code, 6 runs (110 atoms): 88 to 298 s each on 16 vCPUs (AMD EPYC, Intel Xeon).", "levels of the glass in our DFT code, once with HSE06 and twice with dielectric-dependent PBE0, 6 runs (110 atoms): 151 to 569 s each on 16 vCPUs (AMD EPYC).", "melt and quench of the insulator on the channel with PET-MAD, 10 runs (285 atoms): 1,357 to 2,063 s each on 16 vCPUs (AMD EPYC, Intel Xeon).", "r²SCAN relaxation of the stack in our DFT code, 10 runs (381 atoms): 159 to 447 s each on 16 vCPUs (AMD EPYC, Intel Xeon)."]}